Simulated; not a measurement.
{"formula": "Y2Ga2Al3", "space_group": "C2/m", "property": "plasma frequency and Fermi velocity", "method": {"name": "r²SCAN", "program": "The DFT code and BoltzTraP2 26.3.1", "known_error": "In our tests on 28 metals, its plasma frequencies missed the measured ones by 13% in the median and were mostly too high, most of all in the magnets Fe and FeSn, at 1.7 and 2.6 times the measured."}, "notes": ["BoltzTraP2 interpolated the bands from 2993 irreducible k-points. The sums over the Fermi surface are at 300 K, without spin–orbit coupling. The plasma frequency is Drude's, unscreened. All electrons are taken to have one mean free path λ, which isn't calculated. Correlations that make electrons heavier are left out."], "values": {"plasma_frequency_eV": 3.63, "rms_fermi_velocity_1e5_m_per_s": 5.09, "resistivity_times_mean_free_path_1e-16_ohm_m2": 20.5, "lowest_plasma_frequency_eV": 2.92, "highest_plasma_frequency_eV": 4.21, "resistivity_times_mean_free_path_along_best_axis_1e-16_ohm_m2": 14.8, "resistivity_times_mean_free_path_along_worst_axis_1e-16_ohm_m2": 30.2}, "structure": {"cell": {"a": 10.443, "b": 4.159, "c": 6.55, "beta": 100.65}, "sites": [["Y", "4i", 0.38, 0, 0.6722], ["Ga", "4i", 0.0931, 0, 0.651], ["Al", "2a", 0, 0, 0], ["Al", "4i", 0.3036, 0, 0.1357]], "relaxed_in": "r²SCAN", "starting_structure": "a calculated one from the Alexandria database"}, "ground_state": {"method": "r²SCAN", "program": "dft", "energy_above_hull_meV_per_atom": 60, "magnetic_order": "none"}, "notes_on_the_results": {"notes": ["The plasma frequency is 4.21 eV along b, 3.65 at 2° from the normal to the bc plane and 2.92 at 2° from c, with a root mean square of 3.63. On their own k-mesh, these sums have 0.39 states per eV and atom at the Fermi level.", "The resistivity times λ is 14.8 × 10⁻¹⁶ Ω m² along b, 21.8 at 2° from the normal to the bc plane and 30.2 at 2° from c, with a harmonic mean of 20.5."]}, "run_times": {"this_property": ["r²SCAN single point with band energies, 7 runs (7 atoms, 360 k-points): from 8 s (bands at 164 k-points) to 25 s (bands at 2,993 k-points) on 16 vCPUs (AMD EPYC), summing to 89 s.", "BoltzTraP2, band interpolation and Boltzmann transport, 4 runs (7 atoms, 5 bands): from 6 s (164 irreducible k-points) to 63 s (2,993 irreducible k-points) on 4 vCPUs (AMD EPYC), summing to 86 s.", "Together these used 29 vCPU-minutes."]}}